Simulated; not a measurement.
{"formula": "RbLaSnS4", "space_group": "P2_1/m", "property": "effective masses", "method": {"name": "r²SCAN+rVV10 without spin–orbit coupling or phonons, as the bare bands' conductivity masses, averaged over each edge's carriers at 300 K", "program": "The DFT code and BoltzTraP2 26.3.1", "known_error": "In our tests against HSE06 with spin–orbit coupling, r²SCAN's mean masses were 8% off for the electrons of 12 semiconductors and 13% off for the holes of nine, which were mostly too light."}, "notes": ["A carrier's mass is the harmonic mean over directions.", "The distance to the next band is the least at one k-point, among the states within 0.1 eV of the edge.", "Coordinates of k are in the reciprocal axes of the conventional cell.", "The remaining notes are on the crystal's structure and ground state.", "The gap in r²SCAN+rVV10 is typically 20 to 30% too narrow, by our tests."], "structure": {"cell": {"a": 6.898, "b": 6.849, "c": 9.022, "beta": 107.89}, "sites": [["Rb", "2e", 0.2413, 0.25, 0.4402], ["La", "2e", 0.2705, 0.25, 0.9446], ["Sn", "2e", 0.7255, 0.25, 0.8203], ["S", "2e", 0.9292, 0.25, 0.6535], ["S", "2e", 0.9393, 0.25, 0.0843], ["S", "4f", 0.488, 0.5134, 0.7861]], "relaxed_in": "r²SCAN+rVV10", "starting_structure": "a calculated one from the Alexandria database"}, "values": {"electron_mass_mₑ": 0.9, "electron_masses_by_direction_mₑ": {"along b": 0.5, "at 6° from a": 0.85, "at 6° from the normal to the ab plane": 5.3}, "electron_density_of_states_mass_mₑ": 1.2, "effective_density_of_conduction_states_at_300_K_per_cm3": 3.3e+19, "conduction_bottom_at": "zone-boundary point k = (0.5, 0, 0)", "distance_to_the_next_conduction_band_eV": 0.3, "hole_mass_mₑ": 0.85, "hole_masses_by_direction_mₑ": {"along b": 0.31, "at 2° from a": 3.9, "at 2° from the normal to the ab plane": 12}, "hole_density_of_states_mass_mₑ": 1.9, "effective_density_of_valence_states_at_300_K_per_cm3": 6.7e+19, "valence_top_at": "Γ", "distance_to_the_next_valence_band_eV": 0.26}, "ground_state": {"method": "r²SCAN+rVV10", "program": "dft", "energy_above_hull_meV_per_atom": 31, "magnetic_order": "none"}, "run_times": {"this_property": ["r²SCAN+rVV10 single point with band energies, 6 runs (14 atoms, 24 k-points): from 8 s (bands at 42 k-points) to 42 s (bands at 320 k-points) on 16 vCPUs (Intel Xeon), summing to 2.5 min.", "BoltzTraP2, band interpolation and Boltzmann transport (14 atoms, 5 bands, 665 irreducible k-points): 16 s on 4 vCPUs (Intel Xeon).", "Together these used 41 vCPU-minutes."]}}